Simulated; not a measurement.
{"formula": "Li4TaN3", "space_group": "Ibca", "property": "elastic stiffness", "method": {"name": "r²SCAN, from the stresses under strains of about 1% with the atoms relaxed, at 0 K", "program": "dft", "known_error": "In our tests of r²SCAN on semiconductors and insulators without moments, the bulk modulus was typically 6% from the measured one (167 crystals), and the shear modulus 4%, mostly too high (57)."}, "notes": ["The constants are the independent ones, in Voigt's notation, with x along a and y in the plane of a and b.", "The first three moduli are a polycrystal's, as Hill's means of Reuss's and Voigt's bounds, and they give the sound speeds and the Debye temperature. The hydrostatic bulk modulus is a single crystal's, in the limit of zero pressure. The minimum conductivity is Cahill's estimate of what vibrations alone would carry in the same solid fully disordered, at high temperature, and isn't the crystal's.", "An elastically stable crystal can still have unstable vibrations.", "The values leave out spin–orbit coupling.", "The remaining notes are on the crystal's structure and ground state.", "The gap in r²SCAN is typically 20 to 30% too narrow, by our tests."], "structure": {"cell": {"a": 4.886, "b": 9.678, "c": 14.094}, "sites": [["Li", "8c", 0.093, 0, 0.25], ["Li", "8e", 0, 0.25, 0.2257], ["Li", "16f", 0.0239, 0.0354, 0.0854], ["Ta", "8e", 0, 0.25, 0.419], ["N", "8d", 0.25, 0.3659, 0], ["N", "16f", 0.1819, 0.1246, 0.8364]], "relaxed_in": "r²SCAN", "starting_structure": "a measured one from the Crystallography Open Database"}, "values": {"bulk_modulus_GPa": 89.5, "shear_modulus_GPa": 66.5, "young_modulus_GPa": 160, "poisson_ratio": 0.2, "elastically_stable": true, "elastic_constants_GPa": {"C11": 167, "C12": 36.8, "C13": 49.7, "C22": 203, "C23": 41.7, "C33": 180, "C44": 63.4, "C55": 70.7, "C66": 59.4}, "density_g_per_cm3": 5.0, "hydrostatic_bulk_modulus_GPa": 89.3, "bulk_modulus_bounds_GPa": [89.3, 89.6], "shear_modulus_bounds_GPa": [66.1, 66.8], "universal_anisotropy_index": 0.06, "bulk_over_shear_modulus": 1.35, "young_moduli_along_x_y_z_GPa": [150, 189, 161], "linear_compressibilities_along_x_y_z_per_TPa": [4.17, 3.43, 3.6], "longitudinal_sound_speed_km_per_s": 5.97, "transverse_sound_speed_km_per_s": 3.65, "mean_sound_speed_km_per_s": 4.03, "debye_temperature_K": 549, "minimum_lattice_thermal_conductivity_W_per_m_K": 1.5}, "ground_state": {"method": "r²SCAN", "program": "dft", "energy_above_hull_meV_per_atom": 0, "magnetic_order": "none"}, "run_times": {"this_property": ["r²SCAN relaxation in a fixed cell for the elastic constants, 7 runs (32 atoms, 48 k-points): from 10 s (3 steps) to 18 s (5 steps) on 16 vCPUs (AMD EPYC), summing to 1.8 min."]}}